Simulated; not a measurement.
{"formula": "Na2FeSnO4", "space_group": "P2/m", "property": "band gap", "method": {"name": "HSE06, without phonons or spin–orbit coupling, but for the values that name the coupling", "program": "dft", "known_error": "In our tests on 44 magnetic insulators of 3d metals, HSE06 missed the measured gap, mostly an edge of absorption, by 0.7 eV on average, and was usually too wide."}, "notes": ["Whether the gap is direct is judged in the zone of the magnetic cell, which is twice as large as the crystal's primitive cell and folds its bands.", "That is with the moments along c, and is only an estimate, since a magnet's band edges may be other states in the two methods.", "The remaining notes are on the crystal's structure and ground state.", "r²SCAN+U can choose the wrong magnetic order, or give one to a crystal that really has none."], "caution": "The crystal's structure or ground state is in some doubt; see the notes after the results.", "structure": {"cell": {"a": 5.521, "b": 3.152, "c": 5.683, "beta": 109.61}, "sites": [["Na", "1a", 0, 0, 0], ["Na", "1e", 0.5, 0.5, 0], ["Fe", "1f", 0, 0.5, 0.5], ["Sn", "1g", 0.5, 0, 0.5], ["O", "2m", 0.2479, 0, 0.6967], ["O", "2n", 0.2773, 0.5, 0.2834]], "relaxed_in": "r²SCAN+U (U = 2.5 eV on Fe)", "starting_structure": "a calculated one from the Alexandria database"}, "values": {"band_gap_eV": 1.71, "gap_type": "indirect", "least_direct_gap_eV": 1.78, "band_gap_with_spin_orbit_eV": 1.71, "sizes_of_the_largest_moments_within_atomic_spheres_μB": {"Fe": 3.5}}, "ground_state": {"method": "r²SCAN+U", "program": "dft", "energy_above_hull_meV_per_atom": 9, "band_gap_eV": 1.29, "band_gap_with_spin_orbit_eV": 1.3, "magnetic_order": "antiferromagnetic"}, "notes_on_the_results": {"notes": ["Spin–orbit coupling doesn't change the gap in r²SCAN+U on this structure, and so is taken not to change HSE06's.", "The remaining notes are on the crystal's structure and ground state.", "The lowest calculated mixture of competing phases rests on the fitted energy of Fe, with which that metal's compounds are usually off by 0.1 eV for each of its atoms, and seldom by over 0.3. Alloys and other metal-rich compounds of Fe are left out in r²SCAN+U, and one of them might lower the mixture."]}, "run_times": {"this_property": ["HSE06 single point with band energies, 2 runs (16 atoms, 40 k-points, bands at 4 k-points, spin-polarised): 28 to 51 s each on 16 vCPUs (Intel Xeon).", "PBEsol+U single point, 2 runs (16 atoms, 18 k-points, spin-polarised): 11 to 12 s each on 4 vCPUs (Intel Xeon).", "PBEsol+U search for the lowest filling of the orbitals (16 atoms, 18 k-points, spin-polarised, light settings): 26 s on 4 vCPUs (Intel Xeon).", "Together these used 24 vCPU-minutes."]}}